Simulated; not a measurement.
{"formula": "CaLaFeSnO6", "space_group": "Pc", "property": "altermagnetism and spin splitting", "method": {"name": "r²SCAN+U (U = 2.5 eV on Fe)", "program": "dft", "known_error": "Its classing of a given order agreed with a second analysis for all 137 antiferromagnets in our tests, so it is as sure as the calculated order and structure."}, "notes": ["The values leave out spin–orbit coupling.", "The remaining notes are on the crystal's structure and ground state.", "In our tests on oxides, the gap in r²SCAN with a U missed measured ones by 0.5 eV on average, and was about as often too wide as too narrow.", "r²SCAN+U can choose the wrong magnetic order, or give one to a crystal that really has none."], "values": {"is_altermagnet": false, "largest_spin_moment_within_a_sphere_μB": 4.01, "best_other_order_less_best_altermagnet_meV_per_magnetic_atom": -1.0}, "structure": {"cell": {"a": 5.551, "b": 5.66, "c": 9.651, "beta": 124.93}, "sites": [["Ca", "2a", 0, 0.2006, 0], ["La", "2a", 0.477, 0.2898, 0.4995], ["Fe", "2a", 0.2374, 0.2495, 0.7507], ["Sn", "2a", 0.7356, 0.2498, 0.2487], ["O", "2a", 0.0765, 0.0383, 0.296], ["O", "2a", 0.3889, 0.4566, 0.2002], ["O", "2a", 0.48, 0.0425, 0.7035], ["O", "2a", 0.5799, 0.2753, 0.9974], ["O", "2a", 0.9038, 0.2201, 0.5017], ["O", "2a", 0.9914, 0.4534, 0.7988]], "relaxed_in": "r²SCAN+U (U = 2.5 eV on Fe)", "starting_structure": "a calculated one from the Materials Project"}, "ground_state": {"method": "r²SCAN+U", "program": "dft", "energy_above_hull_meV_per_atom": 30, "magnetic_order": "antiferromagnetic"}, "notes_on_the_results": {"notes": ["In the calculated order, spins are opposed in all of the Fe–Fe pairs at 5.55 Å and in half at 5.60 Å. The real crystal's pattern can be another.", "It isn't an altermagnet, since a translation takes one spin's atoms to the other's, which makes the two spins' bands the same at every k-point. Of the orders that were searched, the best altermagnet lies 1 meV per Fe higher. That compares the best order of each sort on the structure and k-points of the search's rougher runs, and so leaves out what each gains by relaxing. The two oppose about the same shares of the near pairs of spins, so a list of orders by those shares may show them as one."]}}